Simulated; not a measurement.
{"formula": "Hf3NbRh2", "space_group": "P4/mmm", "property": "electric field gradients and quadrupole couplings", "method": {"name": "r²SCAN", "program": "dft", "known_error": "In our tests on 74 crystals, 83 quadrupole couplings of various elements lay typically 10% from the measured ones, and within 25% four times in five, though small ones can be far off."}, "notes": ["The gradients are for atoms at rest. Vzz is the tensor's principal value of largest size. A coupling is the size of eQVzz/h, for the isotope's tabulated quadrupole moment Q (Stone, IAEA, INDC(NDS)-0833, 2021). A site's number counts its element's sites in the structure's order.", "Spin–orbit coupling is left out, which can move the gradients at and beside Hf. In our tests it moved some heavy elements' by next to nothing, and Bi's in Bi₂Se₃ by over half."], "caution": "Some of these results are doubtful; see the notes after them.", "values": {"sites": {"Hf1": {"Vzz_1e21_V_per_m2": 7.75, "asymmetry": 0.0, "isotope": "177Hf", "quadrupole_coupling_size_MHz": 632, "highest_NQR_line_MHz": 135}, "Hf2": {"Vzz_1e21_V_per_m2": 3.0, "asymmetry": 0.0, "isotope": "177Hf", "quadrupole_coupling_size_MHz": 245, "highest_NQR_line_MHz": 52.4}, "Nb": {"Vzz_1e21_V_per_m2": 10.5, "asymmetry": 0.0, "Vzz_axis": "along c", "isotope": "93Nb", "quadrupole_coupling_size_MHz": 80.9, "highest_NQR_line_MHz": 13.5}, "Rh": {"Vzz_1e21_V_per_m2": -6.02, "asymmetry": 0.0}}}, "structure": {"cell": {"a": 3.288, "c": 10.007}, "sites": [["Hf", "1a", 0, 0, 0], ["Hf", "2g", 0, 0, 0.3221], ["Nb", "1d", 0.5, 0.5, 0.5], ["Rh", "2h", 0.5, 0.5, 0.154]], "relaxed_in": "r²SCAN", "starting_structure": "a calculated one from the Alexandria database"}, "ground_state": {"method": "r²SCAN", "program": "dft", "energy_above_hull_meV_per_atom": 26, "magnetic_order": "none"}, "notes_on_the_results": {"notes": ["By Löwdin's projections, Nb's d orbitals hold 4.45 electrons, and dxy + dx²−y² − (dxz + dyz)/2 − dz² is −0.04, with z along the axis of Vzz. These counts move charge from anions to cations, so they compare only between sites with like neighbours, and to about 0.03 electron. A positive imbalance makes Vzz more positive, but uneven p orbitals, which aren't counted, often outweigh it.", "At Hf1, Hf2 and Rh, a coarser mesh of k-points may change the gradient by up to a quarter, or by 0.04 × 10²¹ V/m² where it is small."]}, "run_times": {"this_property": ["r²SCAN single point with electric field gradients (6 atoms, 3,610 k-points): 15 s on 16 vCPUs (AMD EPYC).", "r²SCAN single point with electric field gradients (6 atoms, 1,800 k-points): 31 s on 4 vCPUs (AMD EPYC).", "r²SCAN single point (6 atoms, 864 k-points): 20 s on 4 vCPUs (AMD EPYC).", "Together these used 7.4 vCPU-minutes."]}}